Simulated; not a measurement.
{"formula": "Mg8Pt4B", "space_group": "Fd-3m", "property": "thermal expansion", "method": {"name": "the quasi-harmonic approximation to first order (Grüneisen's relation), by finite displacements in r²SCAN", "program": "The DFT code for the forces and stresses, with our own scripts for the phonons and their sums", "known_error": "In our test of r²SCAN on 24 metals, mostly elements, the mean coefficient near 300 K was typically 10% from the measured one, and nine in ten were within 27%."}, "notes": ["The phonons are frozen waves at one special wavevector, in a supercell of 52 atoms, with the crystal pulled and pushed by up to 0.8%.", "The modes and the stiffness are kept as at 0 K, so above 300 K a real crystal's coefficient usually rises further than these do.", "The full quasi-harmonic approximation, which lets the crystal soften as it swells, is no surer than the first order. Here the full approximation takes each frequency as a straight line in the strain. In our test on seven cubic crystals, a fifth to a third of its rise over the first-order value came from that simplification.", "In our test, a finer set of wavevectors typically moved the Grüneisen parameter of a group of modes by under 0.1, but by up to 0.4, and its mean frequency by up to 6%.", "The listed modes are at the volume of 0 K, and their Grüneisen parameters are for pressure from all sides. A single mode's is less sure than a group's, above all at a low frequency.", "Left out are defects, melting and other changes of phase, and any anharmonicity beyond the modes' shift with strain.", "A mean coefficient is over the directions, and at one temperature unless a range is named. The bulk moduli are Reuss's bound. Those at 0 and 300 K are the static lattice's at those temperatures' volumes, so they have only the softening that comes from swelling. The modes are grouped by frequency, and their Grüneisen parameters are weighted by heat capacity. Those, the thermal pressures and any compliances are at the volume of 0 K with zero-point motion, and the mean coefficient is the thermal pressure over three times the modulus there.", "The values leave out spin–orbit coupling."], "values": {"mean_linear_expansion_at_300_K_1e-6_per_K": 11.0, "mean_linear_expansion_by_temperature_1e-6_per_K": {"100 K": 6.3, "200 K": 9.8, "300 K": 11.0, "400 K": 11.5, "500 K": 11.8, "700 K": 12.0, "1000 K": 12.2, "1300 K": 12.2}, "mean_linear_expansion_from_300_to_1000_K_1e-6_per_K": 11.9, "fully_quasi_harmonic_expansion_at_300_K_1e-6_per_K": 11.6, "mean_gruneisen_parameter_at_300_K": 1.41, "mean_frequency_by_third_of_the_modes_cm-1": {"lowest": 81, "middle": 183, "highest": 340}, "gruneisen_parameter_by_third_of_the_modes": {"lowest": 1.1, "middle": 1.4, "highest": 1.8}, "part_of_mean_expansion_by_third_of_the_modes_1e-6_per_K": {"lowest": 3.2, "middle": 3.8, "highest": 4.0}, "thermal_pressure_at_300_K_MPa_per_K": 3.0, "zero_point_swelling_percent_of_volume": 0.57, "volume_at_300_K_Å3_per_atom": 17.86, "density_at_300_K_g_per_cm3": 7.05, "static_bulk_modulus_GPa": 93, "bulk_modulus_at_0_K_GPa": 91, "bulk_modulus_at_300_K_GPa": 89, "heat_capacity_at_constant_pressure_at_300_K_J_per_K_mol_atoms": 23.2, "specific_heat_at_300_K_J_per_g_K": 0.306, "electrons_part_of_heat_capacity_J_per_K_mol_atoms": 0.2, "calculated_wavevectors": [{"at": "X", "modes_as_cm-1_and_gruneisen_parameter": [[44, 0.0], [44, 0.0], [50, 1.0], [50, 1.0], [63, 1.1], [63, 1.1], [71, 1.3], [71, 1.3], [75, 1.2], [75, 1.2], [79, 1.0], [79, 1.0], [80, 1.2], [80, 1.2], [84, 1.6], [84, 1.6], [87, 1.5], [87, 1.5], [88, 1.2], [88, 1.2], [95, 1.6], [95, 1.6], [109, 0.9], [109, 0.9], [127, 1.2], [127, 1.2], [144, 0.9], [144, 0.9], [151, 1.5], [151, 1.5], [155, 1.9], [155, 1.9], [157, 1.7], [157, 1.7], [168, 1.2], [168, 1.2], [172, 1.44], [172, 1.44], [174, 1.54], [174, 1.54], [177, 0.85], [177, 0.85], [194, 1.25], [194, 1.25], [198, 1.69], [198, 1.69], [218, 1.38], [218, 1.38], [230, 1.61], [230, 1.61], [241, 1.53], [241, 1.53], [250, 1.52], [250, 1.52], [263, 1.38], [263, 1.38], [267, 1.92], [267, 1.92], [282, 1.71], [282, 1.71], [287, 2.13], [287, 2.13], [302, 2.14], [302, 2.14], [308, 1.9], [308, 1.9], [313, 2.01], [313, 2.01], [322, 1.85], [322, 1.85], [328, 1.83], [328, 1.83], [495, 1.35], [495, 1.35], [496, 1.32], [496, 1.32], [504, 1.34], [504, 1.34]]}]}, "structure": {"origin_choice": 2, "cell": {"a": 12.243}, "sites": [["Mg", "16c", 0, 0, 0], ["Mg", "48f", 0.4245, 0.125, 0.125], ["Pt", "32e", 0.2244, 0.2244, 0.2244], ["B", "8a", 0.125, 0.125, 0.125]], "relaxed_in": "r²SCAN", "starting_structure": "a calculated one from the Materials Project"}, "ground_state": {"method": "r²SCAN", "program": "dft", "energy_above_hull_meV_per_atom": 0, "magnetic_order": "none"}, "notes_on_the_results": {"notes": ["The wavevectors were chosen by the learned potentials PET-OMAD and PET-MAD, which give 12.5 and 12.1 × 10⁻⁶/K for the mean coefficient at 300 K, on structures that the potentials relaxed and DFT didn't. In our tests on smaller cells such a set typically missed a denser one's mean coefficient by 1%, and one time in ten by 4%.", "Modes with a negative Grüneisen parameter cancel under 1% of what the rest adds to the mean coefficient.", "In DFT the crystal has no imaginary mode at the wavevectors that were calculated for these numbers, near the volume that zero-point motion gives it. The electrons are smeared by 0.25 eV, which can hide an instability that comes from states near the Fermi level. The crystal is stable throughout the zone in the learned potentials PET-OMAD, PET-MAD and PET-OMat, on structures that the potentials relaxed and DFT didn't.", "A separate calculation of its harmonic spectrum, by frozen waves, found no imaginary mode at its own wavevectors."]}, "run_times": {"this_property": ["The learned potential PET-OMAD, relaxation, and quasi-harmonic phonons in supercells (26-atom unit cell): 2.1 min on 4 vCPUs (Intel Xeon).", "The learned potential PET-MAD, relaxation, and quasi-harmonic phonons in supercells (26-atom unit cell): 3.1 min on 4 vCPUs (Intel Xeon).", "The learned potential PET-OMat, relaxation, and quasi-harmonic phonons in supercells (26-atom unit cell): 2.2 min on 4 vCPUs (Intel Xeon).", "r²SCAN single point, 10 runs (26 atoms, 5×5×5 k-mesh): 21 to 28 s each on 4 vCPUs (AMD EPYC), summing to 4.1 min.", "r²SCAN single point, 12 runs (52 atoms, 36 k-points): 47 to 73 s each on 16 vCPUs (AMD EPYC), summing to 12 min.", "Together these used 4.0 vCPU-hours."]}}